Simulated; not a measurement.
{"formula": "BaSr2Au2", "space_group": "P2_1/m", "property": "relaxed structure and formation energy", "method": {"name": "r²SCAN", "program": "dft", "known_error": "On alloys and other crystals with few anions or none in our tests, it missed measured formation enthalpies by 0.05 eV per atom and volumes by 1.5% on average. Its competing phases and elements may have used any of our builds. Put on one zero, their energies agreed within 0.13 meV per atom in nine of ten, but about one magnetic run in fifty ended in another state."}, "notes": ["A learned potential took the relaxation's first steps, and DFT finished it. No distortion of lower symmetry was looked for, except any that an order of spins or orbitals brings, so the crystal may be unstable against one.", "The values with spin–orbit coupling rest on a further run, with no atom moved. All the others leave it out.", "The hull is built from a list of measured and predicted phases of these elements, in the same method. Most of those were relaxed by a learned potential and then loosely by DFT, which in a few left the potential's cell as it was.", "In our tests the cohesive energies of 22 transition metals missed by 0.4 eV per atom on average, and a compound carries its elements' errors in proportion.", "The states at the Fermi level are averaged over about 0.1 eV.", "A label such as Sr1 counts that element's sites, in the structure's order.", "The formation energy is relative to bcc Ba, fcc Sr (ferromagnetic in r²SCAN, unlike the real metal; the moments lower that metal by about 8 meV per Sr atom) and fcc Au.", "Our list of phases has no other structure of this formula, so none was compared."], "structure": {"cell": {"a": 6.082, "b": 5.019, "c": 12.006, "beta": 99.01}, "sites": [["Ba", "2e", 0.0907, 0.25, 0.2858], ["Sr", "2e", 0.2556, 0.25, 0.9694], ["Sr", "2e", 0.3918, 0.25, 0.6186], ["Au", "2e", 0.7244, 0.25, 0.8657], ["Au", "2e", 0.8594, 0.25, 0.5191]], "relaxed_in": "r²SCAN", "before_relaxation": {"source": "a calculated one from the Alexandria database", "space_group": "P2_1/m", "cell": {"a": 6.157, "b": 5.037, "c": 12.118, "beta": 99.19}, "sites": [["Ba", "2e", 0.0889, 0.25, 0.2854], ["Sr", "2e", 0.2524, 0.25, 0.9677], ["Sr", "2e", 0.3916, 0.25, 0.6176], ["Au", "2e", 0.72, 0.25, 0.8663], ["Au", "2e", 0.8582, 0.25, 0.5193]]}}, "values": {"formation_energy_eV_per_atom": -0.657, "energy_above_hull_meV_per_atom": 27, "cohesive_energy_eV_per_atom": 3.15, "band_gap_eV": 0.0, "states_at_fermi_level_per_eV_per_atom": 0.64, "unenhanced_sommerfeld_coefficient_mJ_per_K2_per_mol_of_atoms": 1.5, "density_g_per_cm3": 6.48, "volume_Å3_per_atom": 36.2, "magnetic_order": "none", "formation_energy_with_spin_orbit_eV_per_atom": -0.659, "band_gap_with_spin_orbit_eV": 0.0, "states_at_fermi_level_with_spin_orbit_per_eV_per_atom": 0.61, "dimensions_of_bonding": 3, "is_polar": false, "nearest_neighbours_Å": {"Au–Au": 3.11, "Sr–Au": 3.19, "Ba–Au": 3.33}, "neighbours": {"Ba": "5 Au (1 at 3.33, 2 at 3.39 and 2 at 3.41 Å) and 8 Sr at 4.05 to 4.25 Å", "Sr1": "4 Au (2 at 3.19, 1 at 3.28 and 1 at 3.29 Å), 4 Sr (2 at 3.87 and 2 at 4.15 Å) and 3 Ba (1 at 4.08 and 2 at 4.25 Å)", "Sr2": "5 Au (3 at 3.25, 1 at 3.27 and 1 at 3.32 Å), 5 Ba (2 at 4.05, 1 at 4.13 and 2 at 4.16 Å) and 2 Sr at 4.16 Å", "Au1": "5 Sr at 3.19 to 3.32 Å and 2 Ba at 3.39 Å", "Au2": "2 Au at 3.11 Å, 4 Sr (3 at 3.25 and 1 at 3.27 Å) and 3 Ba (1 at 3.33 and 2 at 3.41 Å)"}, "lowest_mixture_of_other_formulas": [{"formula": "Sr3Au2", "space_group": "R-3", "share_of_atoms": 0.438, "formation_energy_eV_per_atom": -0.693, "structure_is_from": "the Materials Project"}, {"formula": "Ba2Sr3Au4", "space_group": "P2_1/c", "share_of_atoms": 0.338, "formation_energy_eV_per_atom": -0.75, "structure_is_from": "Alexandria"}, {"formula": "Ba5SrAu3", "space_group": "P2/m", "share_of_atoms": 0.225, "formation_energy_eV_per_atom": -0.569, "structure_is_from": "Alexandria"}], "energy_above_that_mixture_meV_per_atom": 27}, "notes_on_the_results": {"notes": ["The relaxed crystal is itself among the listed phases, one from Alexandria.", "No lower state came from starting with parallel spins."]}, "run_times": {"relaxation_and_ground_state": ["The learned potential PET-MAD, first guess at the structure, which DFT may not use (10 atoms): 12 s on 4 vCPUs (AMD EPYC).", "r²SCAN single point, 2 runs (10 atoms): 12 s (105 k-points, light settings) and 36 s (32 k-points, spin-polarised) on 4 vCPUs (AMD EPYC).", "r²SCAN single point, 2 runs (10 atoms, 105 k-points, spin-polarised, light settings): 10 to 11 s each on 16 vCPUs (AMD EPYC).", "r²SCAN relaxation, 2 runs (10 atoms): 16 s (120 k-points, 6 steps) and 17 s (240 k-points, 3 steps) on 16 vCPUs (AMD EPYC).", "r²SCAN single point with band energies (10 atoms, 140 k-points, bands at 213 k-points): 14 s on 16 vCPUs (AMD EPYC).", "r²SCAN single point with density of states (10 atoms, 60 k-points, 480-point k-mesh for the density of states): 13 s on 16 vCPUs (AMD EPYC).", "r²SCAN+SOC single point with density of states (10 atoms, 60 k-points, 480-point k-mesh for the density of states): 63 s on 16 vCPUs (AMD EPYC).", "Together these used 42 vCPU-minutes."]}}